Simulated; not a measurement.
{"formula": "Y3TaO7", "space_group": "Cmcm", "property": "surface energy and band edges", "of": {"face": "(0 0 1)", "terminations": ["Y2O3, with 2 O at 1.63 Å beneath it as cut", "2 O, with YTa at 0.24 Å beneath it as cut"]}, "method": {"name": "r²SCAN on a slab, with HSE06 for the band edges that are marked so", "program": "dft", "known_error": "In our tests on ten faces, ionisation energies were on average 0.4 eV off in HSE06 and 0.8 in r²SCAN, and up to 1.1 and 1.7 too low (MgO), and seven faces' affinities 0.3 and 0.4 eV off on average, and up to 0.9 and 1.2; the surface energy is untested."}, "notes": ["The band edges are the crystal's own, and leave out the face's states in the gap, which either side may hold.", "The cut breaks 15.5 Y–O (2.27 to 2.41 Å) and 2.6 Ta–O (1.99 Å) bonds per nm², for the two new faces together.", "The slab's two sides differ, so its energy and stress are their means, and any pair of numbers is in the order of the terminations.", "The slab is bare and stoichiometric. A learned potential (PET-OMat) chose its cut and starting positions, from which r²SCAN relaxed it, with its middle held. A reconstruction may have been missed.", "The remaining notes are on the crystal's structure and ground state.", "In a wide-gap oxide of Ti, V, Nb, Ta, Mo or W, the gap in r²SCAN is typically 0 to 15% below the measured edge of absorption, by our tests.", "With spin–orbit coupling a gap in r²SCAN is usually too narrow, so it needn't be nearer the real one than the gap without."], "caution": "Some of these results are doubtful; see the notes after them.", "structure": {"cell": {"a": 7.405, "b": 10.488, "c": 7.466}, "sites": [["Y", "4a", 0, 0, 0], ["Y", "8g", 0.2329, 0.267, 0.25], ["Ta", "4b", 0, 0.5, 0], ["O", "4c", 0, 0.138, 0.25], ["O", "4c", 0, 0.4342, 0.25], ["O", "4c", 0, 0.8709, 0.25], ["O", "16h", 0.1968, 0.3754, 0.532]], "relaxed_in": "r²SCAN", "starting_structure": "a calculated one from the Materials Project", "slab": {"atoms": 66, "thickness_A": 22.4, "surface_cell": {"a": 6.42, "b": 6.42, "gamma": 109.5}}}, "values": {"mean_surface_energy_J_per_m2": 1.43, "ionisation_energy_eV": [4.65, 6.05], "electron_affinity_eV": [0.59, 1.98], "ionisation_energy_hse06_eV": [5.33, 6.72], "electron_affinity_hse06_eV": [0.18, 1.57], "filled_surface_states_above_valence_top_eV": 0.63, "empty_surface_states_below_conduction_bottom_eV": 0.31, "mean_tensile_surface_stress_averaged_over_directions_N_per_m": 0.7, "outer_atoms_move_out_from_slab_middle_A": [{"Y": -0.24, "O": {"least": -0.17, "greatest": 0.04}}, {"O": 0.0}]}, "ground_state": {"method": "r²SCAN", "program": "dft", "energy_above_hull_meV_per_atom": 0, "magnetic_order": "none"}, "notes_on_the_results": {"notes": ["The lowest of the face's empty states lies only 0.89 eV under the lower of the two vacuum levels. If it's on that side, it may reach well outside the face.", "The surface stress isn't converged with thickness: a thinner slab gives 0.9 N/m.", "The values leave out spin–orbit coupling, which takes the crystal's gap from 4.06 to 3.96 eV, and can move both band edges."]}, "run_times": {"this_property": ["The learned potential PET-OMat, first guess at the structure, which DFT may not use (22 atoms): 9 s on 4 vCPUs (AMD EPYC).", "The learned potential PET-OMat, screening and relaxations of candidate slabs, 4 runs: from 3.3 min (at most 200 atoms, 1 face) to 13 min (at most 128 atoms, 13 faces) on 16 vCPUs (AMD EPYC), summing to 25 min.", "r²SCAN relaxation in a fixed cell, 6 runs (cell with vacuum): from 27 s (44 atoms, 9 k-points, 8 steps) to 78 s (132 atoms, 6 k-points, 7 steps) on 16 vCPUs (AMD EPYC), summing to 4.5 min.", "r²SCAN single point, 9 runs (cell with vacuum): from 16 s (88 atoms, 2 k-points) to 40 s (66 atoms, 12 k-points) on 16 vCPUs (AMD EPYC), summing to 4.6 min.", "r²SCAN single point, 5 runs: from 10 s (22 atoms, 48 k-points) to 43 s (44 atoms, 4 k-points, cell with vacuum) on 4 vCPUs (AMD EPYC), summing to 1.9 min.", "r²SCAN single point with band energies, 3 runs (cell with vacuum): from 45 s (66 atoms, 16 k-points, bands at 13 k-points) to 3.5 min (66 atoms, 12 k-points, bands at 20 k-points) on 16 vCPUs, summing to 6.0 min.", "r²SCAN single point with band energies, 2 runs (22 atoms, bands at 1 k-point): 8 s (3×3×3 k-mesh) and 9 s (36 k-points) on 4 vCPUs (AMD EPYC).", "HSE06 single point with band energies (22 atoms, 3×3×3 k-mesh, bands at 3 k-points): 21 s on 16 vCPUs (AMD EPYC).", "HSE06 single point (88 atoms, 2 k-points, cell with vacuum): 13 min on 32 vCPUs (AMD EPYC).", "HSE06 single point, 2 runs (44 atoms, 4 k-points, cell with vacuum): 3.5 to 9.2 min each on 16 vCPUs (AMD EPYC).", "Together these used 21 vCPU-hours.", "These runs were for 3 cuts of its faces together."]}}